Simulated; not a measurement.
{"material": "monolayer ZrS₂ on W(110)", "family": "contacts to monolayer semiconductors", "design": {"channel": "ZrS2", "contact": "W", "face": null}, "system": "monolayer ZrS₂ on W(110)", "channel": "ZrS₂", "contact": "W", "contact_structure": "bcc", "contact_face": "(110)", "method": "One unstrained sheet on a slab of the contact, relaxed in r²SCAN+rVV10 by our DFT code, with 0.1 eV of Gaussian smearing, from a structure that the learned potential PET-MAD had chosen and relaxed. The free sheet's HSE06 band edges, with spin–orbit shifts from r²SCAN in VASP, are placed by the electrostatic potential at the sheet's innermost atoms. The values are the cells' weighted mean.", "check_against_measurements": {"summary": "Against published spectra of 18 monolayers on clean conductors (such as those of Bruix et al.), hole barriers were 0.20 eV off (root mean square, and 0.64 at worst), and the change from one channel to another 0.13 eV off, while three monolayer transistors' electron barriers (Xing et al. and Liu et al.) were 0.16 to 0.63 eV under the calculated ones. The change from one contact to another is much less sure: in those spectra it was 0.23 eV off, no better than predicting no change (0.20), and in devices, mostly of thicker flakes that were calculated as one sheet, it was 0.34 eV off against 0.42, a gain that rests on one laboratory's series, with only 5 of 14 large calculated changes measured at half their size or more. One more measured contact gave no result, as its relaxation didn't settle. A later comparison, with one spectrum each of MoSSe, WSSe, PtTe₂, phosphorene, arsenene and PbI₂ (such as that of Sakano et al.), was worse: their hole barriers were 0.38 eV off (0.73 for phosphorene), and a change of channel 0.41 eV, against 0.73 for predicting none. Beyond those, only the dichalcogenides of Mo and W, PtSe₂, InSe and GaSe were compared. The other properties, the metallic compounds and most of the other contacts weren't.", "properties": {"electron barrier": {"bar": "missed, with an error of 0.23 eV in a change of contact in spectra, against 0.20 for predicting no change, though it met the bar in devices and, over all the spectra, for a change of channel", "least_change_taken_as_resolved": "0.45 eV"}, "hole barrier": {"bar": "missed, with an error of 0.23 eV in a change of contact in spectra, against 0.20 for predicting no change, though it met the bar in devices and, over all the spectra, for a change of channel", "least_change_taken_as_resolved": "0.45 eV"}}, "failed": {"a barrier's change between two contacts, against spectra": "an error in a change of 0.23 eV, against a bar of 0.40 and 0.20 for predicting no change, though it beat that against devices"}}, "limits": "This is an ideal, clean and static contact to an undoped sheet, unlike a metal that is evaporated straight onto one. The free sheet's edges are moved rigidly, which leaves out the contact's screening of the gap and the mixing of their states. Barriers read from transistors can be far lower. Only pure Fe, Co and Ni have spin, and no charge density wave is looked for, though a contact's free top layer can relax into one. The sheet can shift one thin slab's work function by up to about 0.3 eV.", "caution": "Some of these results are doubtful; see the notes after them.", "definitions": "The electron barrier is the sheet's conduction edge less the Fermi level, and the hole barrier the Fermi level less its valence edge. The spacing is between the two facing planes of atoms. The work of separation parts the two without letting either relax.", "free_sheet": {"structure": "1T", "lattice_A": [3.678, 3.678], "ionisation_energy_eV": 7.059, "electron_affinity_eV": 5.073}, "values": {"electron_barrier_eV": 0.571, "hole_barrier_eV": 1.415, "work_function_of_slab_underside_eV": 4.874, "vacuum_level_change_on_adding_sheet_eV": 0.058, "rigid_work_of_separation_J_per_m2": 2.707, "spacing_between_outer_planes_A": 1.999}, "cells": [{"contact_thickness": "4 planes", "contact_strains": [0.0284, 0.0076], "area_A2": 58.58, "weight": 0.5, "values": {"electron_barrier_eV": 0.566, "hole_barrier_eV": 1.42, "work_function_of_slab_underside_eV": 4.892, "vacuum_level_change_on_adding_sheet_eV": 0.037, "rigid_work_of_separation_J_per_m2": 2.724, "spacing_between_outer_planes_A": 1.998}, "largest_force_eV_per_A": 0.036, "structure_from_learned_potential": {"cell_A": [[-0.0, 6.371, 0.0], [-9.195, -3.185, 0.0], [0.0, 0.0, 25.82]], "symbols": ["Zr", "S", "S", "Zr", "S", "S", "Zr", "S", "S", "Zr", "S", "S", "Zr", "S", "S", "W", "W", "W", "W", "W", "W", "W", "W", "W", "W", "W", "W", "W", "W", "W", "W", "W", "W", "W", "W", "W", "W", "W", "W", "W", "W", "W", "W", "W", "W", "W", "W"], "positions_A": [[-9.712, 3.747, 17.373], [-9.468, 5.936, 18.492], [-8.444, 4.796, 15.34], [-6.15, 3.912, 16.243], [-6.191, 5.793, 17.972], [-3.829, 4.801, 15.511], [-7.646, 7.09, 16.249], [-7.597, 8.978, 17.973], [-5.356, 7.984, 15.342], [-2.299, 3.662, 17.425], [-2.297, 5.833, 18.82], [-0.77, 4.805, 15.508], [-4.074, 6.924, 17.367], [-4.316, 9.112, 18.493], [-2.297, 7.969, 15.888], [-6.871, -1.58, 13.49], [-4.628, -0.049, 13.579], [-6.923, 1.604, 13.488], [0.027, -0.05, 13.577], [-2.301, 1.596, 13.46], [-4.616, 3.191, 13.54], [0.018, 3.193, 13.541], [-2.3, 4.76, 13.519], [-6.896, 3.185, 11.342], [-4.598, -1.593, 11.342], [-6.896, 0.0, 11.342], [0.0, 4.778, 11.342], [-2.299, 0.0, 11.342], [-4.598, 1.593, 11.342], [0.0, 1.593, 11.342], [-2.299, 3.185, 11.342], [-6.896, 1.593, 9.123], [-4.598, 3.185, 9.123], [-6.896, -1.593, 9.123], [0.0, 3.185, 9.123], [-2.299, 4.778, 9.123], [-4.598, 0.0, 9.123], [0.0, 0.0, 9.123], [-2.299, 1.593, 9.123], [-6.896, 0.0, 7.0], [-4.598, 1.593, 7.0], [-6.896, 3.185, 7.0], [0.0, 1.593, 7.0], [-2.299, 3.185, 7.0], [-4.598, -1.593, 7.0], [0.0, 4.778, 7.0], [-2.299, 0.0, 7.0]]}, "structure_after_dft": {"cell_A": [[-0.0, 6.371, 0.0], [-9.195, -3.185, 0.0], [0.0, 0.0, 25.82]], "symbols": ["Zr", "S", "S", "Zr", "S", "S", "Zr", "S", "S", "Zr", "S", "S", "Zr", "S", "S", "W", "W", "W", "W", "W", "W", "W", "W", "W", "W", "W", "W", "W", "W", "W", "W", "W", "W", "W", "W", "W", "W", "W", "W", "W", "W", "W", "W", "W", "W", "W", "W"], "positions_A": [[-9.684, 3.768, 17.331], [-9.43, 5.971, 18.425], [-8.406, 4.764, 15.325], [-6.129, 3.855, 16.251], [-6.163, 5.753, 17.96], [-3.806, 4.785, 15.532], [-7.656, 7.036, 16.255], [-7.626, 8.942, 17.952], [-5.386, 7.95, 15.327], [-2.299, 3.73, 17.459], [-2.297, 5.904, 18.793], [-0.787, 4.782, 15.529], [-4.106, 6.945, 17.326], [-4.359, 9.151, 18.424], [-2.296, 8.014, 15.886], [-6.842, -1.592, 13.479], [-4.607, -0.038, 13.583], [-6.95, 1.596, 13.478], [0.01, -0.036, 13.578], [-2.299, 1.603, 13.457], [-4.607, 3.205, 13.533], [0.011, 3.209, 13.536], [-2.298, 4.775, 13.527], [-6.896, 3.185, 11.351], [-4.598, -1.593, 11.351], [-6.896, 0.0, 11.351], [0.0, 4.778, 11.351], [-2.299, 0.0, 11.351], [-4.598, 1.593, 11.351], [0.0, 1.593, 11.351], [-2.299, 3.185, 11.351], [-6.896, 1.593, 9.134], [-4.598, 3.185, 9.134], [-6.896, -1.593, 9.134], [0.0, 3.185, 9.134], [-2.299, 4.778, 9.134], [-4.598, 0.0, 9.134], [0.0, 0.0, 9.134], [-2.299, 1.593, 9.134], [-6.896, 0.0, 7.014], [-4.598, 1.593, 7.014], [-6.896, 3.185, 7.014], [0.0, 1.593, 7.014], [-2.299, 3.185, 7.014], [-4.598, -1.593, 7.014], [0.0, 4.778, 7.014], [-2.299, 0.0, 7.014]]}}, {"contact_thickness": "5 planes", "contact_strains": [0.0284, 0.0076], "area_A2": 58.58, "weight": 0.5, "values": {"electron_barrier_eV": 0.576, "hole_barrier_eV": 1.41, "work_function_of_slab_underside_eV": 4.857, "vacuum_level_change_on_adding_sheet_eV": 0.079, "rigid_work_of_separation_J_per_m2": 2.691, "spacing_between_outer_planes_A": 2.0}, "largest_force_eV_per_A": 0.038, "structure_from_learned_potential": {"cell_A": [[-0.0, 6.371, 0.0], [-9.195, -3.185, 0.0], [0.0, 0.0, 28.037]], "symbols": ["Zr", "S", "S", "Zr", "S", "S", "Zr", "S", "S", "Zr", "S", "S", "Zr", "S", "S", "W", "W", "W", "W", "W", "W", "W", "W", "W", "W", "W", "W", "W", "W", "W", "W", "W", "W", "W", "W", "W", "W", "W", "W", "W", "W", "W", "W", "W", "W", "W", "W", "W", "W", "W", "W", "W", "W", "W", "W"], "positions_A": [[-16.095, 0.481, 19.638], [-16.089, 2.651, 21.037], [-14.562, 1.624, 17.725], [-12.244, 0.721, 18.463], [-12.196, 2.608, 20.19], [-9.952, 1.616, 17.559], [-14.309, 3.754, 19.593], [-14.067, 5.943, 20.708], [-13.042, 4.797, 17.556], [-8.672, 0.555, 19.584], [-8.914, 2.744, 20.711], [-6.894, 1.599, 18.105], [-10.749, 3.913, 18.462], [-10.791, 5.796, 20.189], [-8.427, 4.805, 17.732], [-6.898, -1.609, 15.736], [-4.569, -0.05, 15.792], [-6.898, 1.597, 15.676], [-0.018, 0.007, 15.755], [-2.273, 1.607, 15.707], [-4.58, 3.192, 15.755], [-0.029, 3.138, 15.793], [-2.325, 4.791, 15.704], [-6.896, 3.185, 13.561], [-4.598, -1.593, 13.561], [-6.896, 0.0, 13.561], [0.0, 4.778, 13.561], [-2.299, 0.0, 13.561], [-4.598, 1.593, 13.561], [0.0, 1.593, 13.561], [-2.299, 3.185, 13.561], [-6.896, 1.593, 11.34], [-4.598, 3.185, 11.34], [-6.896, -1.593, 11.34], [0.0, 3.185, 11.34], [-2.299, 4.778, 11.34], [-4.598, 0.0, 11.34], [0.0, 0.0, 11.34], [-2.299, 1.593, 11.34], [-6.896, 0.0, 9.122], [-4.598, 1.593, 9.122], [-6.896, 3.185, 9.122], [0.0, 1.593, 9.122], [-2.299, 3.185, 9.122], [-4.598, -1.593, 9.122], [0.0, 4.778, 9.122], [-2.299, 0.0, 9.122], [-6.896, -1.593, 7.0], [-4.598, 0.0, 7.0], [-6.896, 1.593, 7.0], [0.0, 0.0, 7.0], [-2.299, 1.593, 7.0], [-4.598, 3.185, 7.0], [0.0, 3.185, 7.0], [-2.299, 4.778, 7.0]]}, "structure_after_dft": {"cell_A": [[-0.0, 6.371, 0.0], [-9.195, -3.185, 0.0], [0.0, 0.0, 28.037]], "symbols": ["Zr", "S", "S", "Zr", "S", "S", "Zr", "S", "S", "Zr", "S", "S", "Zr", "S", "S", "W", "W", "W", "W", "W", "W", "W", "W", "W", "W", "W", "W", "W", "W", "W", "W", "W", "W", "W", "W", "W", "W", "W", "W", "W", "W", "W", "W", "W", "W", "W", "W", "W", "W", "W", "W", "W", "W", "W", "W"], "positions_A": [[-16.09, 0.549, 19.661], [-16.09, 2.726, 21.003], [-14.578, 1.609, 17.736], [-12.252, 0.67, 18.459], [-12.219, 2.575, 20.159], [-9.984, 1.581, 17.535], [-14.281, 3.761, 19.537], [-14.026, 5.976, 20.62], [-13.002, 4.768, 17.536], [-8.703, 0.571, 19.532], [-8.954, 2.786, 20.622], [-6.893, 1.652, 18.091], [-10.728, 3.859, 18.454], [-10.762, 5.757, 20.166], [-8.405, 4.798, 17.736], [-6.895, -1.598, 15.734], [-4.586, -0.04, 15.787], [-6.896, 1.6, 15.66], [-0.007, 0.009, 15.739], [-2.244, 1.596, 15.683], [-4.588, 3.2, 15.741], [-0.011, 3.144, 15.793], [-2.354, 4.784, 15.682], [-6.896, 3.185, 13.561], [-4.598, -1.593, 13.561], [-6.896, 0.0, 13.561], [0.0, 4.778, 13.561], [-2.299, 0.0, 13.561], [-4.598, 1.593, 13.561], [0.0, 1.593, 13.561], [-2.299, 3.185, 13.561], [-6.896, 1.593, 11.358], [-4.598, 3.185, 11.358], [-6.896, -1.593, 11.358], [0.0, 3.185, 11.358], [-2.299, 4.778, 11.358], [-4.598, 0.0, 11.358], [0.0, 0.0, 11.358], [-2.299, 1.593, 11.358], [-6.896, 0.0, 9.14], [-4.598, 1.593, 9.14], [-6.896, 3.185, 9.14], [0.0, 1.593, 9.14], [-2.299, 3.185, 9.14], [-4.598, -1.593, 9.14], [0.0, 4.778, 9.14], [-2.299, 0.0, 9.14], [-6.896, -1.593, 7.024], [-4.598, 0.0, 7.024], [-6.896, 1.593, 7.024], [0.0, 0.0, 7.024], [-2.299, 1.593, 7.024], [-4.598, 3.185, 7.024], [0.0, 3.185, 7.024], [-2.299, 4.778, 7.024]]}}], "notes_on_the_results": {"notes": ["in the first cell, the atoms of the sheet's lowest plane lie from 1.80 to 2.36 Å over the contact's top plane, and the barriers are means over places that differ by up to 0.48 eV", "in the second cell, the atoms of the sheet's lowest plane lie from 1.81 to 2.36 Å over the contact's top plane, and the barriers are means over places that differ by up to 0.49 eV", "a bond in the sheet has changed by over 10%, so the barriers only say where the free sheet's edges would lie"]}, "run_times": ["starting structure from the learned potential PET-MAD, 2 runs (47 to 55 atoms): 48 to 50 s each on 16 vCPUs (AMD EPYC).", "r²SCAN+rVV10 relaxation in our DFT code, 2 runs (47 to 55 atoms): 237 to 376 s each on 16 vCPUs (Intel Xeon).", "r²SCAN+rVV10 single point in our DFT code, 2 runs (47 to 55 atoms): 115 to 144 s each on 16 vCPUs (Intel Xeon).", "r²SCAN+rVV10 single points on the whole and its two parts in our DFT code, 2 runs (47 to 55 atoms): 173 to 184 s each on 16 vCPUs (Intel Xeon)."]}